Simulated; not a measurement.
{"formula": "Na3PSe4", "space_group": "I-43m", "property": "spin–orbit splittings at the band edges", "method": {"name": "r²SCAN with spin–orbit coupling", "program": "dft", "known_error": "In our tests on 11 semiconductors with no atom heavier than tellurium, r²SCAN's split-off energies were typically 5% under the measured ones (in Carrier and Wei, arXiv:cond-mat/0403409), while its gaps are usually too narrow, and its spin splittings have had only one test against measurement (Sakano et al., arXiv:1205.3005)."}, "notes": ["The bands, and so the gap, were made self-consistent with spin–orbit coupling, with no atom moved.", "The remaining notes are on the crystal's structure and ground state.", "The gap in r²SCAN is typically 20 to 30% too narrow, by our tests."], "values": {"r²SCAN_gap_without_the_coupling_eV": 1.53, "r²SCAN_gap_with_the_coupling_eV": 1.47, "valence_top_at": "H", "conduction_bottom_at": "H", "valence_split_off_energy_eV": 0.22, "valence_spin_splitting_meV": 0, "conduction_spin_splitting_meV": 0, "conduction_spin_splitting_coefficient_α_eV_Å": "under 0.05"}, "structure": {"cell": {"a": 7.306}, "sites": [["Na", "6b", 0, 0.5, 0.5], ["P", "2a", 0, 0, 0], ["Se", "8c", 0.1758, 0.1758, 0.1758]], "relaxed_in": "r²SCAN", "starting_structure": "a calculated one from the Materials Project"}, "ground_state": {"method": "r²SCAN", "program": "dft", "energy_above_hull_meV_per_atom": 0, "magnetic_order": "none"}, "notes_on_the_results": {"notes": ["Without the coupling, the valence edge at H is a threefold level. With it, the edge there is fourfold, counting spins, and a twofold level lies 224 meV lower, which is the split-off energy.", "Without the coupling, the conduction edge isn't a threefold level that lies clear of the other bands, so it gets no split-off energy.", "Spins at the valence edge: the band's two branches lie within 1 meV of each other. At H the level is fourfold, or nearly, so no one linear coefficient describes it.", "Spins at the conduction edge: the band's two branches lie within 1 meV of each other. Near H they have no splitting that is linear in k, or one with a coefficient under 0.05 eV Å."]}, "run_times": {"this_property": ["r²SCAN+SOC single point with band energies (8 atoms, 4×4×4 k-mesh, with a search for the band edges over many further k-points): 15 s on 16 vCPUs (AMD EPYC)."]}}